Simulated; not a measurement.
{"formula": "MoPt4Cu", "space_group": "C2/m", "property": "orbital make-up of the electronic states", "method": {"name": "r²SCAN, with Löwdin's projections of the states", "program": "our DFT code", "known_error": "In our tests on 61 crystals, our DFT code and VASP agreed within 0.05 eV on a centre and 1 point on a share nine times in ten, but another choice of orbitals often changes a share by 10 to 60% of itself, and typically moves a centre by 0.1 eV, or by 0.3 for an early metal's d and 0.7 for a metal's p."}, "notes": ["Our DFT code projects the states on free atoms' orbitals, made orthogonal by Löwdin's method, and our own script averages over energy, so counts and shares are approximate.", "A shell's centre is the mean energy of the middle 80% of its filled states, over all its element's atoms, and its marks are the means around their 10% and 90% points. Its count includes its share of the bonds, so a formally empty shell has one too.", "Energies are from the Fermi level, and states are counted down to −12 eV, or −17 for Mo 4d. A shell may have gaps between its marks, so its centre is a mean and needn't be a level. Weight in a distant band can pull a mark far out, and the centre too.", "Densities of states are of both spins, and are converged to about 5%, except beside narrow peaks and in dips. Those at the Fermi level are averaged over about 0.1 eV, so beside a steep edge they take in its tail.", "The rest of the states lies in shells that aren't named, such as most elements' outer s, or in no orbital, as between the atoms. Most metals' empty p shells aren't projected on, so their neighbours' counts and shares take in part of that weight.", "These states are calculated without spin–orbit coupling, which would split Pt 5d."], "values": {"filled_shells": {"Mo 4d": {"electrons_per_atom": 5.1, "centre_eV": -3.18, "lower_mark_eV": -6.3, "upper_mark_eV": -0.5}, "Pt 5d": {"electrons_per_atom": 8.9, "centre_eV": -3.57, "lower_mark_eV": -6.1, "upper_mark_eV": -0.9}, "Cu 3d": {"electrons_per_atom": 9.7, "centre_eV": -2.43, "lower_mark_eV": -4.1, "upper_mark_eV": -1.1}}, "states_at_the_fermi_level_per_eV_per_atom": 0.67, "mean_states_per_eV_per_atom_in_ranges_from_the_fermi_level": {"−1.5 to 0 eV": 1.14, "−0.3 to 0 eV": 0.88, "0 to 0.3 eV": 0.61, "0 to 1.5 eV": 0.6}, "shares_at_the_fermi_level_percent": {"Pt 5d": 52, "Mo 4d": 27, "Cu 3d": 8, "the rest": 13}, "states_at_the_fermi_level_per_eV_per_atom_of_its_element": {"Mo 4d": 1.06, "Pt 5d": 0.52, "Cu 3d": 0.3}}, "structure": {"cell": {"a": 9.211, "b": 2.745, "c": 7.682, "beta": 114.61}, "sites": [["Mo", "2a", 0, 0, 0], ["Pt", "4i", 0.3341, 0, 0.169], ["Pt", "4i", 0.3391, 0, 0.6652], ["Cu", "2c", 0, 0, 0.5]], "relaxed_in": "r²SCAN", "starting_structure": "a calculated one from the Alexandria database"}, "ground_state": {"method": "r²SCAN", "program": "our DFT code", "energy_above_hull_meV_per_atom": 65, "magnetic_order": "none"}, "notes_on_the_results": {"notes": ["Within 1.5 eV of the Fermi level the density of states, per eV and atom and averaged over about 0.1 eV, is highest (1.42) at −0.85 eV. Within 1.5 eV of the Fermi level it is lowest (0.52) at +1.25 eV."]}, "run_times": {"this_property": ["Our DFT code, r²SCAN single point with density of states (6 atoms, 14×14×14 k-mesh, 26×26×26 k-mesh for the density of states): 1.8 min on 16 vCPUs (AMD EPYC)."]}}